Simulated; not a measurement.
{"formula": "NaAlO2", "space_group": "Pna2_1", "property": "Seebeck coefficient against doping and temperature", "of": {"carriers": "electrons"}, "method": {"name": "Boltzmann equation at a constant relaxation time, on HSE06's bands with spin–orbit coupling, as our own script fitted them to its levels and r²SCAN's", "program": "The DFT code and BoltzTraP2 26.3.1", "known_error": "In our only tests with gaps over 1 eV in r²SCAN, on three oxides and TiCoSb, whose gaps reach 2.2 eV, it fell short of all 14 measured coefficients, typically by a third."}, "notes": ["BoltzTraP2 interpolated the bands from 187 k-points that symmetry leaves distinct, and misses further points near the edges by about 1 meV.", "Each mass is that of one parabolic band with as many electrons and the same conductivity or Seebeck coefficient.", "The values without an axis are for grains of all orientations side by side.", "While one sign of carrier conducts, the coefficient depends on how the relaxation time changes with energy, and not on its length. The second set of values has scattering in proportion to the density of states, which in doped crystals missed measurements by more, nearly always falling short, and sometimes had the wrong sign.", "The highest power factor is sought among the dopings of 10¹⁷ to 10²¹ per cm³ that give the coefficient the carriers' own sign, and leave the Fermi level within 0.5 eV of the gap.", "Doping only moves the Fermi level in the static crystal's bands, which is crude at 10²¹ per cm³. Phonon drag and polarons are left out, and whether the crystal can be so doped or so heated isn't calculated.", "The remaining notes are on the crystal's structure and ground state.", "The gap in r²SCAN is typically 20 to 30% too narrow, by our tests."], "caution": "Some of these results are doubtful; see the notes after them.", "structure": {"cell": {"a": 5.388, "b": 7.007, "c": 5.202}, "sites": [["Na", "4a", 0.0674, 0.1227, 0], ["Al", "4a", 0.0621, 0.6259, 0.0174], ["O", "4a", 0.0333, 0.5785, 0.3487], ["O", "4a", 0.1229, 0.1728, 0.4454]], "relaxed_in": "r²SCAN", "starting_structure": "a calculated one from the Materials Project"}, "values": {"net_doping_per_cm3": [1e+18, 1e+19, 1e+20, 1e+21], "seebeck_coefficient_microvolt_per_K": {"300 K": [-386, -197, -60, null], "600 K": [-476, -281, -112, null], "900 K": [-530, -333, -152, null]}, "seebeck_coefficient_with_scattering_by_density_of_states_microvolt_per_K": {"300 K": [-338, -156, -39, null], "600 K": [-428, -236, -78, null], "900 K": [-481, -285, -112, null]}, "seebeck_coefficient_by_axis_microvolt_per_K": {"a": {"300 K": [-386, -197, -60, null], "600 K": [-476, -281, -112, null], "900 K": [-530, -333, -152, null]}, "b": {"300 K": [-386, -197, -60, null], "600 K": [-476, -281, -112, null], "900 K": [-530, -333, -152, null]}, "c": {"300 K": [-386, -197, -60, null], "600 K": [-476, -281, -112, null], "900 K": [-529, -333, -151, null]}}, "conductivity_over_relaxation_time_1e18_per_ohm_m_s": {"300 K": [0.064, 0.64, 6.1, null], "600 K": [0.063, 0.62, 6.1, null], "900 K": [0.061, 0.61, 6.0, null]}, "conductivity_over_relaxation_time_by_axis_1e18_per_ohm_m_s": {"a": {"300 K": [0.065, 0.64, 6.2, null], "600 K": [0.063, 0.63, 6.1, null], "900 K": [0.062, 0.62, 6.0, null]}, "b": {"300 K": [0.064, 0.63, 6.1, null], "600 K": [0.062, 0.62, 6.0, null], "900 K": [0.061, 0.61, 6.0, null]}, "c": {"300 K": [0.064, 0.63, 6.1, null], "600 K": [0.062, 0.62, 6.0, null], "900 K": [0.061, 0.61, 6.0, null]}}, "fermi_level_above_the_conduction_band_bottom_eV": {"300 K": [-0.05, 0.02, 0.17, null], "600 K": [-0.16, -0.03, 0.16, null], "900 K": [-0.28, -0.1, 0.14, null]}, "conductivity_mass_in_electron_masses": {"300 K": [0.44, 0.44, 0.46, null], "600 K": [0.45, 0.45, 0.46, null], "900 K": [0.46, 0.46, 0.47, null]}, "seebeck_mass_in_electron_masses": {"300 K": [0.43, 0.43, 0.44, null], "600 K": [0.44, 0.44, 0.44, null], "900 K": [0.44, 0.44, 0.45, null]}, "highest_power_factor_over_relaxation_time_1e10_W_per_m_K2_s": {"300 K": 2.8, "600 K": 7.7, "900 K": 14}, "doping_at_that_power_factor_per_cm3": {"300 K": 3e+19, "600 K": 7e+19, "900 K": 1e+20}, "seebeck_coefficient_at_that_power_factor_microvolt_per_K": {"300 K": -129, "600 K": -131, "900 K": -134}, "gap_of_these_bands_eV": 5.68}, "ground_state": {"method": "r²SCAN", "program": "dft", "energy_above_hull_meV_per_atom": 0, "magnetic_order": "none"}, "notes_on_the_results": {"notes": ["The bands are r²SCAN's, corrected by a fit to HSE06's own levels at 42 k-points. Near the edges the fit misses a point that is left out of it by about 1 meV, on average.", "The bands have a gap of 5.68 eV, against a gap of 4.63 eV in r²SCAN with spin–orbit coupling.", "Within 0.3 eV of their bottom, the conduction bands have minima at Γ (one valley).", "A null Seebeck coefficient at one doping is where the Fermi level would lie over 0.5 eV beyond the gap, which wasn't calculated."]}, "run_times": {"this_property": ["r²SCAN+SOC single point with band energies, 4 runs (16 atoms, 54 k-points): from 9 s (bands at 10 k-points) to 48 s (bands at 153 k-points) on 16 vCPUs (AMD EPYC), summing to 89 s.", "Gaussian-process model of a hybrid's correction to the bands, 3 runs: 2 s each on 4 vCPUs (Intel Xeon), summing to 6 s.", "HSE06+SOC single point with band energies, 2 runs (16 atoms, 24 k-points, light settings): 2.0 min (bands at 14 k-points) and 2.5 min (bands at 18 k-points) on 16 vCPUs (AMD EPYC).", "BoltzTraP2, band interpolation and Boltzmann transport (16 atoms, 22 bands, 187 irreducible k-points): 9 s on 4 vCPUs (Intel Xeon).", "BoltzTraP2, band interpolation and search for valleys (16 atoms, 22 bands, 187 irreducible k-points): 3 s on 4 vCPUs (Intel Xeon).", "Together these used 96 vCPU-minutes."]}}